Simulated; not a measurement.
{"formula": "Ti4Ta2C3As3", "space_group": "C2/c", "property": "electric field gradients and quadrupole couplings", "method": {"name": "r²SCAN", "program": "dft", "known_error": "In our tests on 74 crystals, 83 quadrupole couplings of various elements lay typically 10% from the measured ones, and within 25% four times in five, though small ones can be far off."}, "notes": ["The gradients are for atoms at rest. Vzz is the tensor's principal value of largest size. A coupling is the size of eQVzz/h, for the isotope's tabulated quadrupole moment Q (Stone, IAEA, INDC(NDS)-0833, 2021). A site's number counts its element's sites in the structure's order.", "Spin–orbit coupling is left out, which can move the gradients at and beside Ta. In our tests it moved some heavy elements' by next to nothing, and Bi's in Bi₂Se₃ by over half."], "caution": "Some of these results are doubtful; see the notes after them.", "structure": {"cell": {"a": 9.772, "b": 5.644, "c": 12.235, "beta": 105.45}, "sites": [["Ti", "8f", 0.1154, 0.0796, 0.0963], ["Ti", "8f", 0.2161, 0.0855, 0.4037], ["Ta", "8f", 0.0531, 0.4151, 0.904], ["C", "4c", 0.25, 0.25, 0], ["C", "8f", 0.0836, 0.2493, 0.5], ["As", "4e", 0, 0.9251, 0.25], ["As", "8f", 0.1708, 0.4125, 0.25]], "relaxed_in": "r²SCAN", "starting_structure": "a calculated one from the Open Quantum Materials Database"}, "values": {"sites": {"Ti1": {"Vzz_1e21_V_per_m2": 0.37, "asymmetry": 1.0, "isotope": "49Ti", "quadrupole_coupling_size_MHz": 2.18, "highest_NQR_line_MHz": 0.418}, "Ti2": {"Vzz_1e21_V_per_m2": -0.36, "asymmetry": 0.93, "isotope": "49Ti", "quadrupole_coupling_size_MHz": 2.18, "highest_NQR_line_MHz": 0.423}, "Ta": {"Vzz_1e21_V_per_m2": 3.06, "asymmetry": 0.2, "isotope": "181Ta", "quadrupole_coupling_size_MHz": 234, "highest_NQR_line_MHz": 50.0}, "C1": {"Vzz_1e21_V_per_m2": -0.64, "asymmetry": 0.37}, "C2": {"Vzz_1e21_V_per_m2": 0.33, "asymmetry": 0.25}, "As1": {"Vzz_1e21_V_per_m2": -5.52, "asymmetry": 0.32, "Vzz_axis": "at 45° to its shortest bond (to Ti)", "isotope": "75As", "quadrupole_coupling_size_MHz": 41.5, "highest_NQR_line_MHz": 21.1}, "As2": {"Vzz_1e21_V_per_m2": -5.71, "asymmetry": 0.31, "Vzz_axis": "at 45° to its shortest bond (to Ti)", "isotope": "75As", "quadrupole_coupling_size_MHz": 42.9, "highest_NQR_line_MHz": 21.8}}}, "ground_state": {"method": "r²SCAN", "program": "dft", "energy_above_hull_meV_per_atom": 7, "magnetic_order": "none"}, "notes_on_the_results": {"notes": ["By Löwdin's projections, As1's p orbital along the axis of Vzz holds 1.34 electrons, and the two across it 1.24 each on average; As2's p orbital along the axis of Vzz holds 1.34 electrons, and the two across it 1.24 each on average. These counts move charge from anions to cations, so they compare only between sites with like neighbours, and to about 0.03 electron. In our tests an imbalance of under 0.2 electron followed the gradient poorly.", "At Ti1, Ti2, Ta, C1 and C2, a coarser mesh of k-points may change the gradient by up to a quarter, or by 0.04 × 10²¹ V/m² where it is small.", "Where the asymmetry is near 1, Vzz's sign and axis say little."]}, "run_times": {"this_property": ["r²SCAN single point with electric field gradients, 2 runs (24 atoms): 33 s (288 k-points) and 57 s (605 k-points) on 16 vCPUs (Intel Xeon).", "r²SCAN single point (24 atoms, 288 k-points): 41 s on 16 vCPUs (AMD EPYC).", "Together these used 35 vCPU-minutes."]}}